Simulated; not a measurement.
{"formula": "Mg4Ni3Rh", "space_group": "R-3m", "property": "plasma frequency and Fermi velocity", "method": {"name": "r²SCAN", "program": "The DFT code and BoltzTraP2 26.3.1", "known_error": "In our tests on 28 metals, its plasma frequencies missed the measured ones by 13% in the median and were mostly too high, most of all in the magnets Fe and FeSn, at 1.7 and 2.6 times the measured."}, "notes": ["BoltzTraP2 interpolated the bands from 512 irreducible k-points. The sums over the Fermi surface are at 300 K, without spin–orbit coupling. The plasma frequency is Drude's, unscreened. All electrons are taken to have one mean free path λ, which isn't calculated. Correlations that make electrons heavier are left out."], "values": {"plasma_frequency_eV": 4.85, "rms_fermi_velocity_1e5_m_per_s": 8.54, "resistivity_times_mean_free_path_1e-16_ohm_m2": 18.5, "lowest_plasma_frequency_eV": 4.83, "highest_plasma_frequency_eV": 4.88, "resistivity_times_mean_free_path_along_best_axis_1e-16_ohm_m2": 18.5, "resistivity_times_mean_free_path_along_worst_axis_1e-16_ohm_m2": 18.5}, "structure": {"cell": {"a": 4.286, "c": 20.98}, "sites": [["Mg", "6c", 0, 0, 0.1243], ["Mg", "6c", 0, 0, 0.3744], ["Ni", "3a", 0, 0, 0], ["Ni", "6c", 0, 0, 0.2507], ["Rh", "3b", 0, 0, 0.5]], "relaxed_in": "r²SCAN", "starting_structure": "a calculated one from the Alexandria database"}, "ground_state": {"method": "r²SCAN", "program": "dft", "energy_above_hull_meV_per_atom": 50, "magnetic_order": "none"}, "notes_on_the_results": {"notes": ["The plasma frequency is 4.83 eV in the ab plane and 4.88 along c, with a root mean square of 4.85. On their own k-mesh, these sums have 0.17 states per eV and atom at the Fermi level."]}, "run_times": {"this_property": ["r²SCAN single point with band energies (8 atoms, 500 k-points, bands at 98 k-points): 11 s on 4 vCPUs (AMD EPYC).", "r²SCAN single point with band energies, 4 runs (8 atoms, 500 k-points): from 8 s (bands at 213 k-points) to 10 s (bands at 320 k-points) on 16 vCPUs (AMD EPYC), summing to 36 s.", "BoltzTraP2, band interpolation and Boltzmann transport, 3 runs (8 atoms, 6 bands): from 9 s (98 irreducible k-points) to 14 s (512 irreducible k-points) on 4 vCPUs (AMD EPYC), summing to 35 s.", "Together these used 13 vCPU-minutes."]}}